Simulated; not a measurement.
{"formula": "AgMgVO4", "space_group": "Pnma", "property": "point defect", "of": {"defect": "Ni on Mg's site"}, "method": {"name": "r²SCAN supercell at one k-point, searched from several starting structures in PBEsol, relaxed in VASP, given its energies by single points in our DFT code, corrected for its size, and set against HSE06's band edges", "program": "VASP 6.6.1 for the supercells' structures, with our DFT code for their energies, our DFT code for the band edges and the permittivity, our DFT code for the search for higher spins, and pydefect 0.10.1 for the correction", "known_error": "Twenty-nine levels of Ti to Cu, nearly all in tetrahedral semiconductors, were 0.2 eV from measured ones on average, but both in gaps of over 3.5 eV were 0.8 too high; formation energies were 0.5 eV off for Schottky and Frenkel pairs, nearly all in halides, and a like calculation of neutral oxygen vacancies was 0.8 eV off. All those tests but the oxygen vacancies' had VASP's energies for the supercells, and not our DFT code's. For those energies the cells weren't relaxed again in our DFT code, which would usually change the energies only slightly."}, "notes": ["Charges from +2 to −2 were calculated, in a supercell of 112 atoms whose images lie 11.6 Å apart. There, at one mean-value k-point, away from Γ, VASP relaxed 28 defect structures with PBEsol, and then, with r²SCAN, the best at each charge that the defect held. A relaxation stops, often at its first step in the second functional, once it is predicted to gain under 4 meV more in the first or 8 meV in the second, and that gain is counted. One that runs out of steps may have up to 50 meV left. The size correction (after Kumagai and Oba) uses a static permittivity of 13 to 30 by axis.", "The remaining notes are on the crystal's structure and ground state.", "r²SCAN puts Cu's and Ag's filled d levels too high, so such a compound's gap is typically 0.8 to 1.5 eV too narrow, and can close."], "caution": "Some of these results are doubtful; see the notes after them.", "structure": {"cell": {"a": 9.408, "b": 6.705, "c": 5.315}, "sites": [["Ag", "4c", 0.1507, 0.25, 0.4973], ["Mg", "4a", 0, 0, 0], ["V", "4c", 0.3218, 0.25, 0.023], ["O", "4c", 0.1348, 0.25, 0.0584], ["O", "4c", 0.3841, 0.25, 0.7141], ["O", "8d", 0.1144, 0.5516, 0.6833]], "relaxed_in": "r²SCAN", "starting_structure": "a calculated one from the Materials Project"}, "values": {"host_band_gap_eV": 3.82, "stable_charges": null, "transition_levels": [{"charges": "+2/+1", "above_valence_band_eV": null, "below_conduction_band_eV": null}, {"charges": "+1/0", "above_valence_band_eV": null, "below_conduction_band_eV": null}, {"charges": "0/-1", "above_valence_band_eV": 3.21, "below_conduction_band_eV": 0.61}, {"charges": "-1/-2", "above_valence_band_eV": 3.74, "below_conduction_band_eV": 0.07}], "formation_energy_with_fermi_level_at_valence_band_top_eV": {"+2": null, "+1": null, "0": 0.18, "-1": 3.39, "-2": 7.13}, "formation_energy_with_fermi_level_in_mid_gap_eV": 0.18, "growth_for_these_energies": {"chemical_potentials_from_elements_at_0_K_eV": {"Ni": -1.8, "Mg": -5.56}, "in_equilibrium_with": ["the phases into which the crystal would decompose, in its place", "elemental Ag", "solid Ag₃VO₄ from the Materials Project", "solid Mg₃V₂O₈ from the Materials Project", "solid Mg₂V₂O₇ from the Materials Project", "solid Ni₃V₂O₈ from the Materials Project"]}, "unpaired_electrons": {"+2": null, "+1": 1, "0": 2, "-1": 1, "-2": 2}}, "ground_state": {"method": "r²SCAN", "program": "our DFT code", "energy_above_hull_meV_per_atom": 11, "magnetic_order": "none"}, "notes_on_the_results": {"notes": ["Aligned by the mean electrostatic potential, HSE06's valence-band top lies 0.80 eV below r²SCAN's, and its conduction-band bottom 0.44 eV above r²SCAN's, whose gap is 2.58 eV with the supercell's settings. Unless it is said below, a deep level stays put while those edges move, so its depth changes by that edge's shift.", "The formation energies and levels are from single points in our DFT code with r²SCAN, at the same k-point, on the structures that VASP relaxed: the perfect cell's and the defect's at charges of +2, +1, 0, −1 and −2. The elements' energies are our DFT code's too, as the chemical potentials are. The structures, the spins, the orbitals that decide which states count and the relaxation that follows a capture are VASP's. So are r²SCAN's own gap and band edges above, and the energy by which the perfect crystal traps a carrier, which therefore compares only roughly with the energies here.", "At a charge of 0, with two unpaired electrons and 84% of the atoms' spin on one Ni, it has 6 O at 1.97 to 2.27 Å, where Mg had 6 O at 2.03 to 2.30 Å. At a charge of −1, with one unpaired electron and 77% of the atoms' spin on one Ni, it has 4 O at 1.92 to 2.08 Å, where Mg had 6 O at 2.03 to 2.30 Å (of which 2 O are now 2.58 Å away). At a charge of +1, with one unpaired electron and 63% of the atoms' spin on one Ni, it has 6 O at 1.92 to 2.31 Å, where Mg had 6 O at 2.03 to 2.30 Å. At a charge of +2, it has 6 O at 1.86 to 2.17 Å, where Mg had 6 O at 2.03 to 2.30 Å. At a charge of −2, with two unpaired electrons and 78% of the atoms' spin on one Ni and one V, it has 5 O at 1.95 to 2.40 Å, where Mg had 6 O at 2.03 to 2.30 Å (of which 1 O is now 2.69 Å away).", "By these energies the crystal can't form from O₂ at 1000 K and 1 bar (−1.10 eV for O), so, of the growths that its competing phases allow, the one that needs the least of that gas is taken, whether or not it is the best. These energies put the crystal 11 meV per atom above its competing phases of other formulas, which is within the functional's error, so it is taken as level with them, which narrows the chemical potentials' range or fixes them.", "Where a closed shell's last filled and first empty orbitals lay close in energy and were at least partly localised, our DFT code relaxed it in r²SCAN both without spin and as a triplet. For the charge of +2, where they lay 0.14 eV apart, the triplet puts a hole into the valence band, and so isn't counted as a state of the defect; its total energy is 0.50 eV lower than the closed shell's. With the true, wider gap the defect might hold such a triplet, so the spin at +2 is unsure in r²SCAN. For the charge of −2, where they lay 0.97 eV apart, the triplet was then relaxed in VASP too, and there it lies 0.27 eV lower than the closed shell, and so takes its place. The same test on that triplet gave a quintet, which lies 0.22 eV higher than the triplet. No state with opposed spins and no net moment was sought.", "For the charge of +2 the higher spin is passed over only for how its spread carriers are counted. With the true, wider gap the defect might hold them otherwise than in r²SCAN, and that spin might then be the lower. So the energy at a charge of +2 turns on that, and isn't settled. That leaves the list of stable charges and the level (+2/+1) unsettled.", "The following capture's numbers are only for information, and aren't settled, since the energy of one of its two charges isn't. At a charge of +1 the defect can capture an electron from the conduction-band bottom, which frees 3.14 eV. The atoms then move, and give 0.48 eV to phonons, so the emission peaks at 2.66 eV. Of that relaxation, 0.26 eV is the correction for the cell's size, mostly for the ions' polarisation beyond it. The motion and its forces are only those within the cell. By the forces that set off that motion, the phonons' mean energy is 71 meV, and so the Huang–Rhys factor is 6.8. That makes the band 0.44 eV wide at half its height in the cold, and 0.46 eV at 300 K. The two states' parabolas cross 3.7 eV up, which is the classical barrier to capture without light. Any error in HSE06's gap passes into these energies. Stiff modes rule the phonons' mean energy, and far softer ones may rule the atoms' motion, so that Huang–Rhys factor can't be trusted. This isn't the light of a transition within Ni's own d or f shells, which wasn't calculated. In our tests in GaN, this method's emission peaks were 0.15 to 0.9 eV too low.", "Where Ni has a partly filled d or f shell, its levels are less sure, since r²SCAN misplaces such a shell. At a charge of +2 a state with two unpaired electrons lay lowest in PBEsol, but had some of its charge in a band. So the one that was kept, with no unpaired electrons, may be an excited state, and that charge more stable than it seems. That near the conduction-band bottom, and at so high a charge, (−1/−2) may not lie in the gap at all, given the error of the correction for the cell's size.", "This method gives each carrier all of its band edge's move from r²SCAN to HSE06, or none of it, though a carrier may really take a part. Carriers that several atoms near the defect share are given none, which may leave the calculated state too low at a charge of +2 and +1. So the energy at a charge of +2 or +1 turns on that, and isn't settled. That leaves the list of stable charges and the levels (+2/+1) and (+1/0) unsettled.", "These numbers aren't settled, and are only for information. The charges that came out stable are +2, +1, 0, −1 and −2. With the Fermi level at the valence-band top, the formation energy came out at −0.52 eV at a charge of +2 and −0.50 eV at +1. Counted from the valence-band top, the runs put the level (+2/+1) at 0.02 eV and the level (+1/0) at 0.68 eV.", "With the Fermi level less than 0.43 eV below the conduction-band bottom its energy is below zero, so it would form until it had pushed the Fermi level back.", "The level (−1/−2) lies inside r²SCAN's own conduction band, and would leave the gap if it moved with that edge to HSE06's. By this method, the last hole at a charge of +2 is bound hardly more deeply, if at all, than one that traps itself in the perfect crystal, which gains 0.46 eV with its self-interaction avoided. So it may belong or pass to the host, and that charge may not be stable. By this method, the last electron at a charge of −1 and −2 is bound hardly more deeply, if at all, than one that traps itself in the perfect crystal, which gains 0.63 eV with its self-interaction avoided. So it may belong or pass to the host, and those charges may not be stable. An electron that might trap itself beside it wasn't sought. Only the nearest neighbours are listed, so longer bonds may be left out. In such a compound of V, HSE06's gap may be too wide as well as too narrow, and the levels' depths err with it. The edges' error also passes into the formation energies of charged states, and of those with a shallow or localised carrier."]}, "run_times": {"this_property": ["Our DFT code, r²SCAN single point, 7 runs: from 16 s (28 atoms, 36 k-points) to 6.0 min (112 atoms, 1 k-point, spin-polarised, charged cell) on 4 vCPUs, summing to 21 min.", "Our DFT code, HSE06 single point with band energies (28 atoms, 32 k-points, bands at 3 k-points): 2.3 min on 16 vCPUs (AMD EPYC).", "Our DFT code, r²SCAN single point with band energies (28 atoms, 64 k-points, bands at 4 k-points): 22 s on 4 vCPUs (AMD EPYC).", "Our DFT code, r²SCAN DFPT Γ-point phonons, permittivity and Born charges with their ground state (28 atoms, 48 k-points, further k-points of its own for the field's response): 2.2 min on 16 vCPUs (AMD EPYC).", "pydefect, finite-size charge corrections, 34 runs: 2 to 5 s each on 4 vCPUs, summing to 1.8 min.", "Our DFT code, r²SCAN relaxation of a supercell's atoms, to compare its spins, 4 runs (112 atoms, 1 k-point): from 2.5 min (3 steps) to 11 min (spin-polarised, 5 steps) on 4 vCPUs (Intel Xeon), summing to 24 min.", "Our DFT code, r²SCAN relaxation of a supercell's atoms, to compare its spins, 2 runs (112 atoms, 1 k-point, spin-polarised): 6.9 min (11 steps) and 9.3 min (17 steps) on 16 vCPUs (Intel Xeon).", "Its runs, timed or not, include those on the perfect crystal, and any on an element, but not those behind its hull of competing phases."]}}